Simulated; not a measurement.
{"material": "amorphous Ta₂O₅", "defect": "interstitial Ni", "method": "These results are calculated by density functional theory, in the hybrid HSE06 unless a key names another functional. The film is modelled by 6 periodic cells, with no surface, which were chosen from 8 for a low energy and a wide gap. First the learned potential PET-MAD-S 1.6 quenched them from the melt at about 70 K/ps, with springs to keep hot anions from pairing. r²SCAN then aged each by keeping whichever of over 100 local disturbances lowered it, and r²SCAN+rVV10 relaxed it to zero stress. Plain r²SCAN then relaxed its atoms once more. Each site is a random hollow of a cell. The film only relaxes about the defect, and isn't melted or annealed with it, so an impurity that was there during growth may be bonded otherwise. The search can move the defect by a bond or more, and to another place at each charge. Our plane-wave PAW DFT code relaxed each charge at fixed volume and spin, first in r²SCAN (500 eV) from distorted starts and from the neighbouring charges' structures, and then in HSE06 (450 eV) from the best of those, and at some sites also from the bond that two holes make in the cell with nothing added, at Γ. Spin–orbit coupling and zero-point motion are left out. Charged cells have Kumagai and Oba's correction, and vertical levels that of Gake et al., both in our own code, with the film's dielectric constants from perturbation theory in r²SCAN, at Γ in one to three of its cells. A carrier that is trapped away from the defect gets a point charge of its own, even in a neutral cell. Where such a neutral has one pair and no spin, the defect's point charge is shifted by the dipole of the ions' moves. With a distant carrier the correction is rough, and can be off by more than the error stated below.", "known_error": "In our tests, mostly on vacancies, H and main-group guests in oxides and nitrides, a site's thermodynamic level in HSE06 moved by 0.05 eV in VASP at the same structures (root mean square), by 0.2 in a cell four times as large, and by 0.2 with 60% more starts, which moved a mean of six sites by 0.1. Most hardly moved, and a few by 1 eV or more. Those starts moved HSE06's vertical levels by 0.4 eV, and formation energies in both HSE06 and r²SCAN by 0.2, apart from two sites in Si₃N₄. Where we compared them, HSE06's gaps of such cells lay from about 1.5 eV under measured ones (SiO₂ and AlN) to about 1 over (Nb₂O₅), so whether a level near an edge is in a real film's gap isn't settled.", "check_against_measurements": "In HSE06, eleven vertical levels in amorphous oxides were 0.9 eV from measured absorption, photoemission and detrapping energies (root mean square), which misses our bar of 0.6, though an absorption also has the attraction that these leave out. The error in a change was 1.2 eV, against 2.1 for predicting none. HSE06's thermodynamic levels in two silicate glasses failed against redox potentials in melts: under 80% of pairs were in order, and changes were worse than predicting none. A melt compensates each charge and these cells don't, and the errors follow the defect's charge, by about 1 eV for each unit.", "definitions": "A level is the Fermi level at which two relaxed charges are equal in energy, whatever barrier lies between them. A vertical level keeps the atoms of its first charge, and has no attraction between electron and hole. Each method's edges are its own highest filled and lowest empty levels of the same cell with nothing added. They can be tail states, and they and the film's own traps can lie on the miscoordinated atoms that a fast quench leaves. U is the level at which a charge gains an electron less that at which it loses one. It is given only at sites where every carrier is on or beside the defect, and the spin on the Ni changes in both steps with no bond between anions made or broken, so its mean needn't be the difference of the mean levels. A carrier counts as spread if under about half of it lies in a sphere of 15 atoms' volume. So small a cell can't hold a shallow, hydrogen-like state. A state with no unpaired electron is spin-restricted. Each method has its own state of each charge, which is the lowest that it found before any correction, except that one with a spread carrier has to be 0.7 eV lower to count, and one with a carrier trapped elsewhere 0.5 eV. Charges that weren't tried can be lower, as the film itself can trap further carriers. A bond is any contact within 0.45 Å of the covalent radii's sum that no third atom bridges at over 80°. But two cations, or two anions, that have two N or O neighbours in common count as bonded only if they share a filled orbital near the gap. Formation energies have the Fermi level at the method's own valence edge, and exchange atoms with fcc Ni. They leave out what the glass itself gained, where undoing the defect shows a gain. If the Ni held all the change, its formal valence would be the charge. An atom's spin or share is that in its Voronoi cell. Where a state lists contacts between the film's cations, two that have an N or O neighbour in common appear only if they share a filled orbital near the gap. A real bond can be missing from that list.", "charges_tried": ["+4", "+3", "+2", "+1", "0"], "site": "6 of 6", "place_angstrom": [2.47, 6.5, 0.65], "the_host_cells_atoms_by_number_of_bonds_in_r2scan": {"O": {"2": 54, "3": 21}, "Ta": {"4": 1, "5": 9, "6": 18, "7": 2}}, "structure_before_relaxing_made_from_the_r2scan_host": {"lattice_angstrom": [[11.771, -0.259, -0.158], [-0.258, 11.714, 0.072], [-0.147, 0.063, 10.835]], "positions_angstrom": {"O1": [6.88, 5.65, 2.78], "O2": [3.8, 0.93, 8.19], "O3": [10.75, 1.14, 3.87], "O4": [6.19, 8.53, 7.12], "O5": [8.62, 11.17, 3.33], "O6": [0.07, 5.25, 7.31], "O7": [11.25, 5.93, 4.68], "O8": [5.7, 2.17, 9.89], "O9": [7.59, 6.25, 7.73], "O10": [4.79, 5.9, 7.98], "O11": [0.36, 3.97, 9.86], "O12": [8.88, 4.71, 0.42], "O13": [8.34, 9.63, 6.53], "O14": [4.68, 4.22, 3.54], "O15": [10.03, 8.7, 3.91], "O16": [6.92, 3.32, 1.42], "O17": [3.72, 3.0, 0.75], "O18": [0.02, 7.33, 10.18], "O19": [7.99, 8.76, 2.0], "O20": [2.47, 4.02, 6.28], "O21": [2.38, 10.32, 9.46], "O22": [5.54, 10.63, 3.24], "O23": [1.29, 1.76, 7.26], "O24": [2.24, 11.01, 6.67], "O25": [1.93, 5.25, 3.95], "O26": [4.18, 1.75, 5.39], "O27": [5.2, 10.63, 8.81], "O28": [0.22, 9.36, 5.98], "O29": [8.71, 3.28, 3.51], "O30": [5.91, 9.42, 0.52], "O31": [2.63, 3.12, 8.89], "O32": [11.24, 0.87, 9.79], "O33": [4.19, 6.58, 5.5], "O34": [7.0, 7.18, 4.82], "O35": [10.67, 11.43, 1.7], "O36": [6.95, 1.12, 4.34], "O37": [3.32, 9.97, 1.47], "O38": [2.08, 2.46, 3.25], "O39": [4.24, 0.28, 0.14], "O40": [1.94, 1.11, 10.06], "O41": [7.75, 3.27, 7.35], "O42": [1.88, 0.48, 1.67], "O43": [-0.07, 3.37, 5.35], "O44": [5.27, 11.01, 6.23], "O45": [9.28, 1.61, 5.73], "O46": [8.77, 1.92, 9.84], "O47": [9.37, 9.86, 0.3], "O48": [9.12, 7.62, 10.1], "O49": [10.74, 8.2, 1.55], "O50": [4.25, 6.86, 3.08], "O51": [7.81, 0.35, 7.66], "O52": [9.7, 5.87, 2.59], "O53": [6.9, 6.97, 10.6], "O54": [10.74, 9.3, 8.57], "O55": [1.86, 6.74, 6.01], "O56": [1.03, 7.52, 3.08], "O57": [8.87, 1.57, 1.63], "O58": [0.51, 10.06, 0.28], "O59": [6.21, 4.84, 5.71], "O60": [0.43, 10.75, 3.52], "O61": [9.99, 5.4, 8.98], "O62": [2.64, 8.86, 4.65], "O63": [4.86, 3.24, 7.58], "O64": [4.79, 1.31, 2.74], "O65": [1.16, 0.84, 4.98], "O66": [9.68, 7.58, 6.49], "O67": [11.65, 2.16, 1.5], "O68": [6.76, 0.35, 0.83], "O69": [10.55, 11.29, 6.5], "O70": [6.91, 4.48, 9.39], "O71": [3.49, 8.67, 7.61], "O72": [2.02, 6.32, 8.67], "O73": [3.15, 11.3, 4.21], "O74": [10.78, 2.15, 7.67], "O75": [7.52, 9.66, 9.23], "Ta76": [7.51, 8.73, 10.9], "Ta77": [8.28, 4.61, 2.24], "Ta78": [7.33, 2.0, 0.21], "Ta79": [5.55, 5.86, 4.2], "Ta80": [9.51, 9.79, 2.37], "Ta81": [8.82, 1.89, 7.7], "Ta82": [6.67, 10.31, 7.66], "Ta83": [0.74, 2.27, 9.05], "Ta84": [7.74, 7.66, 6.42], "Ta85": [3.79, 2.84, 2.63], "Ta86": [1.61, 10.39, 4.97], "Ta87": [8.26, 5.8, 9.72], "Ta88": [5.14, 0.19, 4.53], "Ta89": [2.67, 7.04, 4.08], "Ta90": [10.46, 1.18, 0.57], "Ta91": [0.7, 1.01, 3.05], "Ta92": [11.39, 1.3, 5.82], "Ta93": [3.27, 2.45, 6.86], "Ta94": [0.82, 4.99, 5.5], "Ta95": [3.26, 6.86, 7.36], "Ta96": [0.15, 5.69, 9.08], "Ta97": [8.71, 1.35, 3.82], "Ta98": [3.45, 10.6, 8.03], "Ta99": [10.39, 9.36, 6.75], "Ta100": [3.81, 2.0, 9.96], "Ta101": [5.1, 10.8, 1.44], "Ta102": [10.8, 8.6, 10.43], "Ta103": [10.94, 7.14, 3.25], "Ta104": [6.14, 4.61, 7.6], "Ta105": [2.13, 10.98, 0.42], "Ni106": [2.47, 6.5, 0.65]}}, "gap_in_hse06_ev": 4.88, "gap_in_r2scan_ev": 3.79, "levels": [{"charges": "+4/+3", "above_valence_edge_in_hse06_ev": 0.73, "below_conduction_edge_in_hse06_ev": 4.15, "above_valence_edge_in_r2scan_ev": 0.02, "notes_on_hse06": ["Here a carrier lies mainly on the film's atoms beyond the defect's first neighbours at charge +4, in a trap that the film has anyway or that the defect made."]}, {"charges": "+3/+2", "above_valence_edge_in_hse06_ev": 1.13, "below_conduction_edge_in_hse06_ev": 3.75, "above_valence_edge_in_r2scan_ev": 0.69}, {"charges": "+2/+1", "above_valence_edge_in_hse06_ev": 2.81, "below_conduction_edge_in_hse06_ev": 2.07, "above_valence_edge_in_r2scan_ev": 2.07}, {"charges": "+1/0", "above_valence_edge_in_hse06_ev": 4.96, "below_conduction_edge_in_hse06_ev": -0.08, "above_valence_edge_in_r2scan_ev": 3.69, "notes_on_hse06": ["Here it lies above the conduction edge, so charge 0 is at best metastable."]}], "vertical_levels": [{"from_charge": "+3", "to_charge": "+2", "above_valence_edge_in_hse06_ev": 2.15, "below_conduction_edge_in_hse06_ev": 2.73}, {"from_charge": "+2", "to_charge": "+3", "above_valence_edge_in_hse06_ev": 0.16, "below_conduction_edge_in_hse06_ev": 4.72}, {"from_charge": "+2", "to_charge": "+1", "above_valence_edge_in_hse06_ev": 4.15, "below_conduction_edge_in_hse06_ev": 0.73}, {"from_charge": "+1", "to_charge": "+2", "above_valence_edge_in_hse06_ev": 1.96, "below_conduction_edge_in_hse06_ev": 2.92}, {"from_charge": "0", "to_charge": "+1", "above_valence_edge_in_hse06_ev": 3.63, "below_conduction_edge_in_hse06_ev": 1.25}], "u_by_charge_in_hse06_ev": {"+2": 1.68, "+1": 2.16}, "states_in_hse06": [{"charge": "+4", "unpaired_electrons": 2, "carriers": "some trapped elsewhere in the film", "lowest_of_the_charges_tried_at_fermi_levels": "below 0.73 eV", "formation_energy_in_r2scan_ev": -4.89, "correction_included_in_hse06_ev": 1.88, "bonds_of_the_added_Ni": "O at 1.73, O at 1.81, O at 1.85, O at 1.93 Å", "atoms_with_most_spin": [{"atom": "Ni106", "spin": 0.88}, {"atom": "O73", "spin": 0.79, "from_the_added_atom_angstrom": 5.9, "bonds": "Ta at 2.04, Ta at 2.11 Å"}, {"atom": "O24", "spin": 0.16, "from_the_added_atom_angstrom": 6.5, "bonds": "Ta at 1.97, Ta at 1.98, Ta at 2.34 Å"}, {"atom": "O50", "spin": 0.13, "from_the_added_atom_angstrom": 1.7, "bonds": "Ni at 1.73, Ta at 1.93 Å"}], "other_minima": [{"uncorrected_energy_over_this_in_hse06_ev": 0.17, "unpaired_electrons": 2}, {"uncorrected_energy_over_this_in_hse06_ev": 0.25, "unpaired_electrons": 4}, {"uncorrected_energy_over_this_in_hse06_ev": 0.69, "unpaired_electrons": 4}, {"uncorrected_energy_over_this_in_hse06_ev": 1.25, "unpaired_electrons": 0, "carriers": "on or beside the defect"}], "unpaired_electrons_tried_in_either_method": [0, 2, 4], "starts": {"HSE06": 6, "r²SCAN": 29}, "largest_force_ev_per_angstrom": 0.018, "relaxed_positions_of_atoms_that_moved_over_0.15_angstrom": {"O1": [7.01, 5.47, 2.8], "O2": [3.55, 0.97, 8.03], "O3": [10.86, 1.13, 3.99], "O5": [8.65, 11.1, 3.55], "O6": [0.29, 5.4, 7.4], "O7": [11.81, 6.11, 4.6], "O10": [4.7, 6.08, 8.29], "O11": [-0.1, 4.05, 9.92], "O12": [8.91, 4.96, 0.39], "O14": [4.83, 4.08, 3.36], "O15": [10.13, 8.54, 3.98], "O16": [7.09, 3.19, 1.37], "O18": [-0.22, 7.29, 10.45], "O19": [7.99, 8.85, 1.88], "O20": [2.5, 3.56, 6.14], "O22": [5.56, 10.51, 3.13], "O23": [1.02, 1.63, 7.47], "O24": [2.42, 11.15, 6.4], "O25": [2.19, 5.22, 3.96], "O26": [4.19, 1.46, 5.11], "O27": [5.13, 10.66, 8.59], "O28": [0.39, 9.17, 6.31], "O29": [9.01, 3.14, 3.28], "O30": [5.66, 9.38, 0.45], "O31": [2.24, 3.3, 9.14], "O32": [11.07, 0.85, 9.85], "O33": [4.46, 6.88, 3.75], "O34": [7.13, 6.87, 4.92], "O35": [10.91, 11.09, 2.19], "O36": [6.99, 1.24, 4.11], "O38": [2.19, 2.49, 3.08], "O39": [4.17, 0.28, -0.04], "O41": [7.36, 3.29, 7.27], "O42": [1.91, 0.26, 1.85], "O43": [-0.07, 3.55, 5.52], "O44": [5.8, 11.12, 6.05], "O46": [8.53, 2.1, 9.62], "O47": [9.55, 10.24, 0.4], "O48": [8.95, 7.77, 10.23], "O50": [3.02, 6.6, 1.21], "O52": [9.74, 5.78, 2.77], "O53": [6.64, 7.07, 10.5], "O55": [2.5, 6.23, 6.5], "O56": [0.82, 6.83, 2.15], "O57": [8.96, 1.26, 1.47], "O59": [5.61, 4.91, 5.92], "O60": [0.75, 10.89, 4.08], "O61": [9.76, 5.61, 8.81], "O62": [2.02, 8.3, 4.01], "O63": [4.55, 3.3, 8.19], "O64": [4.74, 1.0, 2.54], "O65": [1.3, 1.35, 5.14], "O67": [11.67, 1.73, 1.56], "O68": [6.82, 0.13, 0.68], "O69": [10.65, 11.26, 6.39], "O70": [6.79, 4.56, 9.49], "O71": [3.3, 8.74, 7.49], "O72": [1.83, 6.57, 9.43], "O73": [3.57, 10.49, 4.61], "O74": [10.58, 2.24, 7.69], "O75": [7.46, 9.8, 9.32], "Ta76": [7.23, 8.79, 10.89], "Ta77": [8.37, 4.47, 2.12], "Ta78": [7.32, 1.85, 0.11], "Ta79": [5.73, 5.62, 4.21], "Ta80": [9.5, 9.71, 2.6], "Ta81": [8.62, 2.03, 7.69], "Ta83": [0.56, 2.34, 9.2], "Ta85": [3.92, 2.69, 2.49], "Ta86": [1.71, 9.83, 5.1], "Ta87": [8.05, 5.96, 9.72], "Ta88": [5.46, 0.11, 4.4], "Ta89": [2.65, 6.76, 3.1], "Ta90": [10.51, 0.53, 0.72], "Ta91": [0.83, 1.05, 3.16], "Ta92": [11.26, 1.39, 5.94], "Ta93": [2.79, 1.77, 6.33], "Ta94": [1.1, 4.96, 5.65], "Ta95": [3.11, 6.94, 8.03], "Ta96": [-0.2, 5.71, 9.12], "Ta100": [3.69, 2.17, 9.74], "Ta101": [5.0, 10.89, 1.34], "Ta102": [10.59, 8.84, 10.54], "Ta103": [11.01, 6.98, 3.15], "Ta104": [5.84, 4.51, 7.82], "Ni106": [1.5, 6.85, 0.43]}}, {"charge": "+3", "unpaired_electrons": 1, "carriers": "on or beside the defect", "lowest_of_the_charges_tried_at_fermi_levels": "above 0.73 eV and below 1.13 eV", "formation_energy_in_r2scan_ev": -4.87, "correction_included_in_hse06_ev": 1.28, "bonds_of_the_added_Ni": "O at 1.73, O at 1.81, O at 1.85, O at 1.94 Å", "atoms_with_most_spin": [{"atom": "Ni106", "spin": 0.87}, {"atom": "O50", "spin": 0.13, "from_the_added_atom_angstrom": 1.7, "bonds": "Ni at 1.73, Ta at 1.94 Å"}], "other_minima": [{"uncorrected_energy_over_this_in_hse06_ev": 0.15, "unpaired_electrons": 3}, {"uncorrected_energy_over_this_in_hse06_ev": 0.17, "unpaired_electrons": 3, "carriers": "some trapped elsewhere in the film"}, {"uncorrected_energy_over_this_in_hse06_ev": 0.18, "unpaired_electrons": 1}, {"uncorrected_energy_over_this_in_hse06_ev": 0.29, "unpaired_electrons": 1, "carriers": "some trapped elsewhere in the film"}], "unpaired_electrons_tried_in_either_method": [1, 3], "starts": {"HSE06": 5, "r²SCAN": 28}, "largest_force_ev_per_angstrom": 0.024, "relaxed_positions_of_atoms_that_moved_over_0.15_angstrom": {"O1": [7.02, 5.46, 2.8], "O2": [3.57, 1.01, 8.04], "O5": [8.66, 11.07, 3.54], "O6": [0.32, 5.37, 7.4], "O7": [11.81, 6.07, 4.59], "O10": [4.72, 6.15, 8.28], "O11": [-0.11, 4.06, 9.92], "O12": [8.94, 4.96, 0.38], "O14": [4.85, 4.05, 3.37], "O15": [10.14, 8.53, 3.97], "O16": [7.12, 3.2, 1.36], "O18": [-0.2, 7.29, 10.45], "O19": [8.0, 8.85, 1.85], "O20": [2.5, 3.53, 6.13], "O22": [5.72, 10.52, 2.99], "O23": [1.0, 1.66, 7.47], "O24": [2.28, 11.21, 6.53], "O25": [2.2, 5.21, 3.96], "O26": [4.17, 1.4, 5.1], "O27": [5.13, 10.66, 8.47], "O28": [0.44, 9.2, 6.27], "O29": [9.0, 3.13, 3.27], "O30": [5.66, 9.35, 0.36], "O31": [2.23, 3.33, 9.18], "O32": [11.05, 0.87, 9.85], "O33": [4.47, 6.87, 3.74], "O34": [7.16, 6.84, 4.91], "O35": [10.91, 11.08, 2.19], "O36": [6.96, 1.2, 4.05], "O38": [2.2, 2.47, 3.11], "O39": [4.18, 0.3, -0.09], "O41": [7.33, 3.31, 7.25], "O42": [1.9, 0.31, 1.81], "O43": [-0.08, 3.54, 5.51], "O44": [5.91, 11.05, 5.94], "O46": [8.52, 2.15, 9.59], "O47": [9.56, 10.24, 0.38], "O48": [8.98, 7.77, 10.21], "O50": [3.04, 6.64, 1.22], "O52": [9.75, 5.78, 2.76], "O53": [6.67, 7.07, 10.48], "O55": [2.51, 6.23, 6.5], "O56": [0.83, 6.8, 2.14], "O57": [8.95, 1.24, 1.44], "O59": [5.6, 4.93, 5.92], "O60": [0.85, 10.9, 4.03], "O61": [9.79, 5.63, 8.79], "O62": [1.98, 8.24, 4.04], "O63": [4.54, 3.37, 8.22], "O64": [4.73, 0.95, 2.52], "O65": [1.27, 1.35, 5.14], "O67": [11.65, 1.74, 1.57], "O68": [6.84, 0.12, 0.54], "O70": [6.8, 4.58, 9.49], "O71": [3.27, 8.78, 7.4], "O72": [1.85, 6.6, 9.4], "O73": [3.61, 10.44, 4.53], "O74": [10.55, 2.25, 7.67], "Ta76": [7.26, 8.8, 10.85], "Ta77": [8.39, 4.46, 2.12], "Ta78": [7.33, 1.87, 0.08], "Ta79": [5.74, 5.61, 4.2], "Ta80": [9.51, 9.69, 2.58], "Ta81": [8.59, 2.04, 7.66], "Ta82": [6.79, 10.31, 7.54], "Ta83": [0.55, 2.35, 9.19], "Ta85": [3.93, 2.65, 2.52], "Ta86": [1.87, 9.88, 5.07], "Ta87": [8.08, 5.96, 9.71], "Ta88": [5.36, -0.07, 4.33], "Ta89": [2.65, 6.76, 3.12], "Ta90": [10.51, 0.53, 0.73], "Ta91": [0.81, 1.05, 3.19], "Ta92": [11.24, 1.38, 5.93], "Ta93": [2.79, 1.72, 6.32], "Ta94": [1.12, 4.92, 5.65], "Ta95": [3.12, 6.98, 7.99], "Ta96": [-0.17, 5.71, 9.12], "Ta100": [3.69, 2.19, 9.74], "Ta101": [5.05, 10.88, 1.27], "Ta102": [10.62, 8.85, 10.53], "Ta103": [11.04, 6.97, 3.15], "Ta104": [5.84, 4.55, 7.83], "Ni106": [1.52, 6.86, 0.43]}}, {"charge": "+2", "unpaired_electrons": 0, "carriers": "on or beside the defect", "lowest_of_the_charges_tried_at_fermi_levels": "above 1.13 eV and below 2.81 eV", "formation_energy_in_r2scan_ev": -4.18, "correction_included_in_hse06_ev": 0.68, "bonds_of_the_added_Ni": "O at 1.82, O at 1.85, O at 1.88, O at 1.97 Å", "unpaired_electrons_tried_in_either_method": [0, 2], "starts": {"HSE06": 1, "r²SCAN": 17}, "largest_force_ev_per_angstrom": 0.032, "relaxed_positions_of_atoms_that_moved_over_0.15_angstrom": {"O1": [7.01, 5.46, 2.82], "O2": [3.55, 1.0, 8.06], "O5": [8.66, 11.06, 3.54], "O6": [0.33, 5.34, 7.45], "O7": [11.8, 6.06, 4.66], "O8": [5.62, 2.16, 10.02], "O10": [4.74, 6.15, 8.3], "O11": [-0.12, 4.03, 9.96], "O12": [8.94, 5.01, 0.41], "O14": [4.84, 4.05, 3.4], "O15": [10.18, 8.53, 3.98], "O16": [7.15, 3.22, 1.36], "O18": [-0.16, 7.35, 10.41], "O20": [2.5, 3.5, 6.17], "O21": [2.25, 10.21, 9.44], "O22": [5.69, 10.51, 2.98], "O23": [0.98, 1.63, 7.47], "O24": [2.28, 11.18, 6.52], "O25": [2.16, 5.12, 3.99], "O26": [4.17, 1.38, 5.11], "O27": [5.11, 10.66, 8.46], "O28": [0.45, 9.19, 6.29], "O29": [8.99, 3.12, 3.27], "O30": [5.72, 9.38, 0.36], "O31": [2.21, 3.31, 9.16], "O32": [11.01, 0.86, 9.83], "O33": [4.42, 6.85, 3.87], "O34": [7.14, 6.85, 4.93], "O35": [10.91, 11.04, 2.2], "O36": [6.96, 1.18, 4.04], "O37": [3.3, 9.97, 1.32], "O38": [2.18, 2.45, 3.11], "O39": [4.16, 0.3, -0.1], "O40": [1.82, 1.18, 10.13], "O41": [7.34, 3.33, 7.25], "O42": [1.96, 0.25, 1.87], "O43": [-0.09, 3.53, 5.53], "O44": [5.89, 11.02, 5.92], "O46": [8.5, 2.15, 9.57], "O47": [9.46, 10.18, 0.43], "O48": [9.01, 7.83, 10.17], "O50": [3.09, 6.43, 1.34], "O52": [9.77, 5.79, 2.81], "O53": [6.75, 7.14, 10.49], "O55": [2.52, 6.2, 6.51], "O56": [0.79, 6.72, 2.15], "O57": [8.97, 1.23, 1.43], "O58": [0.39, 10.27, 0.2], "O59": [5.6, 4.92, 5.95], "O60": [0.81, 10.89, 4.07], "O61": [9.84, 5.65, 8.84], "O62": [1.9, 8.24, 3.97], "O63": [4.55, 3.38, 8.26], "O64": [4.72, 0.97, 2.52], "O65": [1.26, 1.33, 5.14], "O67": [11.67, 1.66, 1.53], "O68": [6.83, 0.15, 0.58], "O69": [10.63, 11.25, 6.38], "O70": [6.84, 4.59, 9.51], "O71": [3.27, 8.77, 7.41], "O72": [1.89, 6.58, 9.39], "O73": [3.58, 10.43, 4.51], "O74": [10.54, 2.24, 7.67], "O75": [7.5, 9.87, 9.28], "Ta76": [7.36, 8.87, 10.87], "Ta77": [8.4, 4.5, 2.15], "Ta78": [7.33, 1.88, 0.09], "Ta79": [5.72, 5.6, 4.23], "Ta80": [9.51, 9.66, 2.6], "Ta81": [8.58, 2.04, 7.64], "Ta82": [6.78, 10.31, 7.55], "Ta83": [0.53, 2.33, 9.2], "Ta85": [3.91, 2.65, 2.52], "Ta86": [1.85, 9.83, 5.05], "Ta87": [8.11, 5.99, 9.72], "Ta88": [5.34, -0.08, 4.33], "Ta89": [2.63, 6.68, 3.1], "Ta90": [10.5, 0.45, 0.71], "Ta91": [0.8, 1.01, 3.18], "Ta92": [11.23, 1.38, 5.92], "Ta93": [2.77, 1.69, 6.33], "Ta94": [1.12, 4.91, 5.67], "Ta95": [3.14, 6.97, 8.0], "Ta96": [-0.12, 5.7, 9.18], "Ta98": [3.3, 10.62, 8.05], "Ta100": [3.67, 2.2, 9.75], "Ta101": [5.04, 10.86, 1.25], "Ta102": [10.69, 8.78, 10.53], "Ta103": [11.1, 6.95, 3.18], "Ta104": [5.85, 4.56, 7.86], "Ni106": [1.55, 6.79, 0.44]}}, {"charge": "+1", "unpaired_electrons": 1, "carriers": "on or beside the defect", "lowest_of_the_charges_tried_at_fermi_levels": "above 2.81 eV", "formation_energy_in_r2scan_ev": -2.12, "correction_included_in_hse06_ev": 0.26, "bonds_of_the_added_Ni": "O at 1.93, O at 1.94, O at 2.11, O at 2.14 Å", "atoms_with_most_spin": [{"atom": "Ni106", "spin": 1.02}], "unpaired_electrons_tried_in_either_method": [1, 3], "starts": {"HSE06": 1, "r²SCAN": 17}, "largest_force_ev_per_angstrom": 0.036, "relaxed_positions_of_atoms_that_moved_over_0.15_angstrom": {"O1": [6.95, 5.49, 2.78], "O2": [3.57, 1.03, 8.04], "O5": [8.64, 11.07, 3.51], "O6": [0.37, 5.28, 7.47], "O7": [11.77, 6.08, 4.72], "O10": [4.78, 6.2, 8.21], "O11": [-0.09, 4.04, 9.97], "O12": [8.95, 5.03, 0.43], "O14": [4.83, 4.03, 3.41], "O15": [10.19, 8.58, 3.99], "O16": [7.14, 3.23, 1.35], "O18": [-0.07, 7.48, 10.29], "O20": [2.48, 3.5, 6.17], "O21": [2.25, 10.2, 9.42], "O22": [5.68, 10.51, 2.96], "O23": [0.97, 1.66, 7.46], "O24": [2.25, 11.26, 6.51], "O25": [2.1, 5.05, 3.97], "O26": [4.17, 1.4, 5.09], "O27": [5.09, 10.63, 8.44], "O28": [0.45, 9.21, 6.32], "O29": [8.96, 3.14, 3.27], "O30": [5.75, 9.39, 0.35], "O31": [2.22, 3.32, 9.15], "O32": [11.0, 0.9, 9.82], "O33": [4.36, 6.81, 3.99], "O34": [7.15, 6.84, 4.92], "O35": [10.92, 11.03, 2.22], "O36": [6.96, 1.19, 4.02], "O37": [3.31, 9.97, 1.27], "O38": [2.18, 2.42, 3.08], "O39": [4.16, 0.31, -0.12], "O40": [1.83, 1.2, 10.11], "O41": [7.36, 3.34, 7.25], "O42": [1.98, 0.22, 1.88], "O43": [-0.13, 3.53, 5.5], "O44": [5.9, 11.04, 5.91], "O46": [8.5, 2.15, 9.56], "O47": [9.43, 10.21, 0.45], "O48": [9.05, 7.85, 10.17], "O50": [3.2, 6.36, 1.45], "O52": [9.72, 5.8, 2.86], "O53": [6.8, 7.16, 10.46], "O55": [2.54, 6.23, 6.37], "O56": [0.73, 6.68, 2.26], "O57": [9.0, 1.24, 1.4], "O58": [0.34, 10.39, 0.17], "O59": [5.64, 4.88, 5.94], "O60": [0.84, 10.87, 4.09], "O61": [9.93, 5.69, 8.89], "O62": [1.93, 8.27, 3.98], "O63": [4.57, 3.43, 8.28], "O64": [4.72, 0.97, 2.51], "O65": [1.25, 1.36, 5.12], "O67": [11.7, 1.62, 1.52], "O68": [6.83, 0.17, 0.58], "O69": [10.62, 11.26, 6.36], "O70": [6.88, 4.62, 9.5], "O71": [3.22, 8.88, 7.2], "O72": [1.95, 6.64, 9.12], "O73": [3.59, 10.45, 4.54], "O74": [10.53, 2.26, 7.66], "O75": [7.5, 9.88, 9.25], "Ta76": [7.39, 8.89, 10.87], "Ta77": [8.37, 4.53, 2.15], "Ta78": [7.34, 1.89, 0.08], "Ta79": [5.7, 5.6, 4.24], "Ta80": [9.5, 9.67, 2.6], "Ta81": [8.58, 2.05, 7.64], "Ta82": [6.78, 10.31, 7.54], "Ta83": [0.52, 2.37, 9.19], "Ta85": [3.91, 2.65, 2.52], "Ta86": [1.87, 9.81, 5.08], "Ta87": [8.18, 6.01, 9.71], "Ta88": [5.33, -0.07, 4.32], "Ta89": [2.58, 6.63, 3.11], "Ta90": [10.52, 0.42, 0.69], "Ta91": [0.8, 0.97, 3.18], "Ta92": [11.22, 1.4, 5.91], "Ta93": [2.77, 1.7, 6.31], "Ta94": [1.09, 4.9, 5.66], "Ta95": [3.19, 7.05, 7.8], "Ta96": [0.0, 5.74, 9.21], "Ta98": [3.29, 10.67, 8.03], "Ta100": [3.68, 2.22, 9.74], "Ta101": [5.04, 10.86, 1.24], "Ta102": [10.74, 8.78, 10.52], "Ta103": [11.08, 6.95, 3.22], "Ta104": [5.88, 4.59, 7.87], "Ni106": [1.67, 6.76, 0.34]}}, {"charge": "0", "unpaired_electrons": 0, "carriers": "on or beside the defect", "formation_energy_in_r2scan_ev": 1.57, "bonds_of_the_added_Ni": "O at 1.80, O at 1.83 Å", "other_minima": [{"uncorrected_energy_over_this_in_hse06_ev": -0.39, "unpaired_electrons": 2, "carriers": "some trapped elsewhere in the film"}, {"uncorrected_energy_over_this_in_hse06_ev": 0.46, "unpaired_electrons": 0}], "unpaired_electrons_tried_in_either_method": [0, 2], "starts": {"HSE06": 3, "r²SCAN": 20}, "largest_force_ev_per_angstrom": 0.034, "relaxed_positions_of_atoms_that_moved_over_0.15_angstrom": {"O2": [3.59, 1.02, 8.01], "O5": [8.62, 11.1, 3.49], "O6": [0.36, 5.18, 7.5], "O7": [11.72, 6.08, 4.82], "O10": [4.83, 6.19, 8.22], "O11": [-0.04, 4.01, 10.0], "O12": [8.94, 5.08, 0.47], "O14": [4.81, 4.01, 3.4], "O15": [10.15, 8.63, 4.03], "O16": [7.13, 3.24, 1.35], "O18": [-0.16, 7.38, 10.42], "O20": [2.5, 3.48, 6.14], "O21": [2.27, 10.21, 9.38], "O22": [5.7, 10.51, 2.94], "O23": [0.98, 1.65, 7.44], "O24": [2.26, 11.24, 6.48], "O25": [2.06, 5.08, 3.97], "O26": [4.18, 1.39, 5.07], "O27": [5.11, 10.64, 8.43], "O28": [0.46, 9.21, 6.29], "O29": [8.95, 3.16, 3.27], "O30": [5.75, 9.41, 0.32], "O31": [2.24, 3.3, 9.11], "O32": [11.02, 0.87, 9.82], "O33": [4.29, 6.78, 3.87], "O34": [7.09, 6.86, 4.92], "O35": [10.92, 11.02, 2.21], "O36": [6.96, 1.2, 4.02], "O37": [3.32, 9.97, 1.26], "O38": [2.18, 2.42, 3.07], "O39": [4.18, 0.3, -0.14], "O41": [7.39, 3.37, 7.22], "O42": [1.98, 0.23, 1.84], "O43": [-0.11, 3.51, 5.49], "O44": [5.92, 11.02, 5.89], "O46": [8.51, 2.16, 9.56], "O47": [9.4, 10.23, 0.47], "O48": [9.04, 7.86, 10.15], "O50": [3.08, 6.25, 1.31], "O52": [9.62, 5.82, 2.97], "O53": [6.8, 7.17, 10.45], "O55": [2.58, 6.15, 6.42], "O56": [0.61, 6.66, 2.37], "O57": [9.0, 1.27, 1.4], "O58": [0.4, 10.29, 0.19], "O59": [5.61, 4.88, 5.92], "O60": [0.86, 10.85, 4.05], "O61": [9.93, 5.64, 8.93], "O62": [1.96, 8.25, 3.95], "O63": [4.59, 3.42, 8.27], "O64": [4.72, 0.96, 2.49], "O65": [1.25, 1.33, 5.1], "O67": [11.68, 1.61, 1.51], "O68": [6.84, 0.18, 0.57], "O70": [6.91, 4.61, 9.49], "O71": [3.28, 8.89, 7.14], "O72": [1.65, 6.95, 8.82], "O73": [3.61, 10.44, 4.52], "O74": [10.55, 2.25, 7.66], "O75": [7.52, 9.91, 9.26], "Ta76": [7.4, 8.89, 10.86], "Ta78": [7.35, 1.91, 0.08], "Ta79": [5.64, 5.61, 4.21], "Ta80": [9.48, 9.68, 2.59], "Ta81": [8.59, 2.07, 7.63], "Ta82": [6.8, 10.33, 7.54], "Ta83": [0.52, 2.36, 9.18], "Ta85": [3.9, 2.64, 2.5], "Ta86": [1.89, 9.78, 5.05], "Ta87": [8.2, 6.0, 9.7], "Ta88": [5.35, -0.08, 4.3], "Ta89": [2.47, 6.6, 2.97], "Ta90": [10.49, 0.41, 0.68], "Ta91": [0.8, 0.96, 3.16], "Ta92": [11.24, 1.39, 5.9], "Ta93": [2.77, 1.68, 6.29], "Ta94": [1.11, 4.9, 5.69], "Ta95": [3.22, 7.08, 7.82], "Ta96": [0.04, 5.73, 9.24], "Ta98": [3.31, 10.66, 7.99], "Ta100": [3.69, 2.21, 9.72], "Ta101": [5.04, 10.87, 1.22], "Ta102": [10.77, 8.68, 10.56], "Ta103": [11.0, 6.95, 3.33], "Ta104": [5.87, 4.61, 7.85], "Ni106": [2.56, 6.52, -0.42]}}]}